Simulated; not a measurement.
{"formula": "AgAlSnS4", "space_group": "I-4", "property": "relaxed structure and formation energy", "method": {"name": "r²SCAN", "program": "dft", "known_error": "On compounds other than oxides and halides in our tests, it missed measured formation enthalpies by 0.06 eV per atom and volumes by 1.6% on average. Its competing phases and elements may have used any of our builds. Put on one zero, their energies agreed within 0.13 meV per atom in nine of ten, but about one magnetic run in fifty ended in another state."}, "notes": ["A learned potential took the relaxation's first steps, and DFT finished it. No distortion of lower symmetry was looked for, except any that an order of spins or orbitals brings, so the crystal may be unstable against one.", "The values with spin–orbit coupling rest on a further run, with no atom moved. All the others leave it out.", "The hull is built from a list of measured and predicted phases of these elements, in the same method. Most of those were relaxed by a learned potential and then loosely by DFT, which in a few left the potential's cell as it was.", "In our tests the cohesive energies of 22 transition metals missed by 0.4 eV per atom on average, and a compound carries its elements' errors in proportion.", "The formation energy is relative to fcc Ag, fcc Al, grey Sn and orthorhombic S₈.", "Our list of phases has no other structure of this formula, so none was compared.", "r²SCAN puts Cu's and Ag's filled d levels too high, so such a compound's gap is typically 0.6 to 1.1 eV too narrow, and can close."], "structure": {"cell": {"a": 5.787, "c": 10.107}, "sites": [["Ag", "2a", 0, 0, 0], ["Al", "2c", 0, 0.5, 0.25], ["Sn", "2b", 0, 0, 0.5], ["S", "8g", 0.2292, 0.2493, 0.3603]], "relaxed_in": "r²SCAN", "before_relaxation": {"source": "a calculated one, made by putting other elements into a structure from the Materials Project or the Crystallography Open Database and relaxing it with the learned potential PET-OMat", "space_group": "I-4", "cell": {"a": 5.799, "c": 10.335}, "sites": [["Ag", "2a", 0, 0, 0], ["Al", "2c", 0, 0.5, 0.25], ["Sn", "2b", 0, 0, 0.5], ["S", "8g", 0.2302, 0.2511, 0.3607]]}}, "values": {"formation_energy_eV_per_atom": -0.704, "energy_above_hull_meV_per_atom": 28, "cohesive_energy_eV_per_atom": 3.78, "band_gap_eV": 2.04, "gap_is_direct": false, "least_direct_gap_eV": 2.2, "density_g_per_cm3": 3.75, "volume_Å3_per_atom": 24.18, "magnetic_order": "none", "formation_energy_with_spin_orbit_eV_per_atom": -0.702, "band_gap_with_spin_orbit_eV": 2.02, "least_direct_gap_with_spin_orbit_eV": 2.19, "dimensions_of_bonding": 3, "is_polar": false, "nearest_neighbours_Å": {"Al–S": 2.26, "Sn–S": 2.42, "Ag–S": 2.56}, "neighbours": {"Ag": "4 S at 2.56 Å [AgS₄ tetrahedron]", "Al": "4 S at 2.26 Å [AlS₄ tetrahedron, angles 104 to 121°]", "Sn": "4 S at 2.42 Å [SnS₄ tetrahedron]", "S": "1 Al at 2.26 Å, 1 Sn at 2.42 Å and 1 Ag at 2.56 Å"}, "shortest_distances_of_other_pairs_Å": {"Ag–Al": 3.84, "Al–Sn": 3.84}, "lowest_mixture_of_other_formulas": [{"formula": "AgAlS2", "space_group": "I-42d", "share_of_atoms": 0.571, "formation_energy_eV_per_atom": -0.913, "structure_is_from": "the Materials Project"}, {"formula": "SnS2", "space_group": "P-3m1", "share_of_atoms": 0.429, "formation_energy_eV_per_atom": -0.492, "structure_is_from": "the Materials Project"}], "energy_above_that_mixture_meV_per_atom": 28}, "notes_on_the_results": {"notes": ["Through its 4 S, Ag shares corners with 4 Al and 4 Sn. Through its 4 S, Al shares corners with 4 Ag and 4 Sn. Through its 4 S, Sn shares corners with 4 Ag and 4 Al.", "No moments survive from a start with parallel spins.", "The band gap is indirect, from a point near k = (0.09, 0.33, 1) to Γ. The least direct gap lies at Γ. Here k is in the reciprocal axes of the conventional cell."]}, "run_times": {"relaxation_and_ground_state": ["The learned potential PET-MAD, first guess at the structure, which DFT may not use (7 atoms): 13 s on 4 vCPUs (Intel Xeon).", "r²SCAN single point, 3 runs (7 atoms): from 5 s (32 k-points) to 11 s (4×4×4 k-mesh, spin-polarised) on 4 vCPUs (AMD EPYC), summing to 26 s.", "r²SCAN relaxation (7 atoms, 4×4×4 k-mesh, 5 steps): 11 s on 4 vCPUs (AMD EPYC).", "r²SCAN single point with band energies, 3 runs (7 atoms, 4×4×4 k-mesh): from 7 s (bands at 13 k-points) to 11 s (bands at 63 k-points) on 4 vCPUs (AMD EPYC), summing to 26 s.", "r²SCAN+SOC single point with band energies (7 atoms, 32 k-points, bands at 10 k-points): 11 s on 4 vCPUs (AMD EPYC).", "Together these used 5.8 vCPU-minutes."]}}